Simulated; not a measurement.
{"formula": "Co2AsP", "space_group": "P2_1/m", "property": "magnetocrystalline anisotropy and orbital moments", "method": {"name": "r²SCAN with spin–orbit coupling, in the projected form, by second variation, summed by tetrahedra, without the spins' canting", "program": "dft", "known_error": "On 20 ferromagnetic metals in our tests, given their measured structures and orders, it had the measured easy direction for 16 and the anisotropy constant within a factor of two for 10, but another order can reverse its sign. r²SCAN has no unique form for spins that can tilt. On 60 random magnets with small cells, in the DFT code but with smearing, older PAW data and coarser k-meshes, the spin–orbit part in its multicollinear form, which we trust less, differed from the projected form's by a median of 21%, and had the other sign for 6."}, "notes": ["The anisotropy is for 0 K, and includes the dipolar energy. We haven't tested the orbital moments against measurements.", "An element's sites are numbered as they come in the structure.", "The remaining notes are on the crystal's structure and ground state.", "r²SCAN puts the magnetic metals Cr, Fe and Co too low in energy beside many of their compounds, so one that has been made can seem unstable, most of all where that element is among its competing phases.", "r²SCAN can give a metal moments that are too large, or that the real one lacks, and can choose the wrong order."], "caution": "Some of these results are doubtful; see the notes after them.", "values": {"anisotropy_constant_MJ_per_m3": 0.0033, "anisotropy_energy_meV_per_magnetic_atom": 0.0005, "easy_axis": "[0.72 0 1]", "hard_axis": "[1 0 −0.57]", "direction_is_clear_of_the_k_point_error": false, "spin_magnetisation_T": 0.15, "orbital_moments_μB": {"spins along [0.72 0 1]": {"Co1": 0.004, "Co2": 0.01}, "spins along b": {"Co1": 0.008, "Co2": 0.005}}}, "structure": {"cell": {"a": 5.1, "b": 3.355, "c": 5.745, "beta": 90.14}, "sites": [["Co", "2e", 0.0014, 0.25, 0.3126], ["Co", "2e", 0.4942, 0.25, 0.2245], ["As", "2e", 0.2022, 0.25, 0.9137], ["P", "2e", 0.6994, 0.25, 0.5801]], "relaxed_in": "r²SCAN", "starting_structure": "a calculated one from the Open Quantum Materials Database"}, "ground_state": {"method": "r²SCAN", "program": "dft", "energy_above_hull_meV_per_atom": 63, "magnetic_order": "ferromagnetic"}, "notes_on_the_results": {"notes": ["Spin–orbit coupling is added to the collinear state by second variation. In r²SCAN the spin moments within atomic spheres are Co1 0.36, Co2 0.33 μB.", "The easiest direction comes out as [0.72 0 1]. Spins along b cost 0.0005 meV per magnetic atom more, and along [1 0 −0.57], the hardest, 0.0067. The barrier between the first two is K = 0.0033 MJ/m³, to within about 0.0125 from the k-points and how they are summed. K is too near its error, so which direction is easier isn't settled.", "In meV per magnetic atom, the energy along b less that along [0.72 0 1] is made of −0.0002 from spin–orbit coupling in second variation with smearing, +0.0006 from removing the smearing and +0.0001 from the dipolar fields between the atoms (without a sample's shape). Half the change in each element's spin–orbit energy is Co +0.0061, As −0.0074, P +0.0008. That splits what two elements cause together equally between them, and would add up to the first part if second order were exact. The shares leave out what removing the smearing adds, so they are at best a rough guide to which element causes the anisotropy.", "Orbital moments are means over a site's atoms, projected on orthogonalised (Löwdin) atomic orbitals, in second variation, and positive where parallel to the atom's spin.", "The anisotropy field 2|K|/M would be 0.054 T and the hardness 0.42, but no field, magnetic hardness or energy product is given as a value, since K's sign isn't settled.", "The elements' parts nearly cancel, so second variation may be far off a self-consistent result.", "The dipolar part is summed over the spin density of the run without spin–orbit coupling. It leaves out each atom's field on itself, taking an atom to be all the points that lie nearest to it.", "In its projected form, r²SCAN sees the spin density only along the direction that is being tested, so a tilt of the spins away from that direction has no exchange field. Symmetry lets the spins cant when they lie along some of these directions. The projected form leaves out the energy of that canting, which can exceed the whole anisotropy, and reverse its sign.", "The finest k-mesh has 3,584 points. The directions' energies are summed on it by tetrahedra, which have no smearing but converge more slowly with the k-mesh. The density, the spin and orbital moments and the elements' shares have a Gaussian smearing of 0.1 eV. The PAW data and the cutoff, of 561 eV, are the defaults of the DFT code."]}, "run_times": {"this_property": ["r²SCAN single point (8 atoms, 448 k-points, spin-polarised): 58 s on 4 vCPUs (Intel Xeon).", "NumPy and SciPy, dipolar sum over the spin density: 5 s on 4 vCPUs (Intel Xeon).", "r²SCAN single point with force-theorem magnetic anisotropy, continued from the converged state (8 atoms, 448 k-points, 3,584-point k-mesh for the non-self-consistent bands, spin-polarised): 10 min on 4 vCPUs (Intel Xeon).", "Together these used 44 vCPU-minutes."]}}